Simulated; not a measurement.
{"formula": "MnInGaO4", "space_group": "Imma", "property": "dielectric response", "method": {"name": "r²SCAN+U (U = 1.7 eV on Mn) finite displacements for the vibrations and the Born charges, by forces and Berry phases, and HSE06 perturbation theory for the electronic permittivity, at 0 K, in its magnetic order", "program": "dft", "known_error": "In our tests of this method on magnetic insulators in which HSE06 gave a value, most of them with a U, the electronic permittivity was typically 5% from the measured one (12 crystals, whose mean errors reached 10%), and the static one typically 7% (15, many measured at room temperature, whose mean errors reached 21%)."}, "notes": ["Perturbation theory here doesn't take r²SCAN with spin, so the electronic permittivity is HSE06's, on the same structure.", "The indices and the reflectance, at normal incidence, hold well below the gap and above the vibrations, and the polarisability is by Clausius and Mossotti's relation. A single permittivity is a mean over directions, and the single index and the reflectance follow from the mean electronic permittivity. The principal indices are listed lowest first, and the birefringence is their spread.", "Tensors have x along a and y in the plane of a and b, and a Born tensor is that of the atom at its site's listed position, with a row for each direction of the field. An element's sites are numbered in the structure's order.", "The listed frequencies are harmonic, at Γ and transverse, with each degenerate set given once. Stability away from Γ wasn't calculated.", "The remaining notes are on the crystal's structure and ground state.", "In our tests on oxides of divalent Mn or Ni, the gap in r²SCAN with a U was mostly too narrow, by up to 1.8 eV.", "r²SCAN+U can choose the wrong magnetic order, or give one to a crystal that really has none."], "caution": "Some of these results are doubtful; see the notes after them.", "values": {"static_permittivity": 10.9, "electronic_permittivity": 4.0, "ionic_permittivity": 6.94, "refractive_index": 2.0, "principal_refractive_indices": [1.98, 2.0, 2.021], "birefringence": 0.04, "reflectance_below_the_gap": 0.111, "electronic_polarisability_Å3_per_formula_unit": 9.88, "static_permittivity_tensor": [[11.4, 0, 0], [0, 10.9, 0], [0, 0, 10.5]], "electronic_permittivity_tensor": [[3.92, 0, 0], [0, 4.08, 0], [0, 0, 4.0]], "born_charges_e": [{"site": "Mn", "mean": 2.37, "tensor": [[2.26, 0, 0.04], [0, 2.58, 0], [0.03, 0, 2.28]]}, {"site": "In", "mean": 3.24, "tensor": [[3.07, 0, 0], [0, 3.36, -0.07], [0, -0.05, 3.29]]}, {"site": "Ga", "mean": 3.09, "tensor": [[3.19, 0, 0], [0, 2.99, 0], [0, 0, 3.1]]}, {"site": "O1", "mean": -2.16, "tensor": [[-1.77, 0, 0], [0, -2.52, 0.45], [0, 0.43, -2.2]]}, {"site": "O2", "mean": -2.19, "tensor": [[-2.49, 0, 0.46], [0, -1.95, 0], [0.47, 0, -2.14]]}], "infrared_active_frequencies_cm-1": [91, 93, 155, 158, 179, 181, 279, 283, 287, 301, 305, 342, 357, 376, 406, 457, 518, 536, 544, 645], "permittivity_that_each_adds": [0.01, 0.0, 0.0, 0.03, 0.0, 0.11, 0.93, 0.74, 0.24, 0.18, 0.93, 1.3, 0.04, 1.08, 0.12, 0.0, 0.49, 0.41, 0.31, 0.0], "other_optical_frequencies_cm-1": [92, 183, 184, 195, 202, 257, 294, 311, 321, 347, 364, 425, 444, 455, 468, 525, 546, 575, 670], "highest_polar_longitudinal_frequency_cm-1": 667}, "structure": {"cell": {"a": 6.041, "b": 6.292, "c": 8.705}, "sites": [["Mn", "4c", 0.25, 0.25, 0.25], ["In", "4a", 0, 0, 0], ["Ga", "4e", 0, 0.25, 0.633], ["O", "8h", 0, -0.001, 0.2484], ["O", "8i", 0.2494, 0.25, 0.9986]], "relaxed_in": "r²SCAN+U (U = 1.7 eV on Mn)", "starting_structure": "a calculated one from the Alexandria database"}, "ground_state": {"method": "r²SCAN+U", "program": "dft", "energy_above_hull_meV_per_atom": 52, "magnetic_order": "antiferromagnetic"}, "notes_on_the_results": {"notes": ["Of the 6.94 that the ions add to the mean permittivity, 1.30 comes from the vibration at 342 cm⁻¹ (kinetic energy 66% O, 19% In and 13% Ga), 1.08 from that at 376 cm⁻¹ (64% O, 19% Ga and 16% In) and 0.93 from that at 279 cm⁻¹ (45% O, 26% In, 17% Mn and 12% Ga). The lowest vibration that adds 0.1 or more is at 181 cm⁻¹ (54% Mn, 33% Ga and 13% O), and adds 0.11. The polar vibrations' mean frequency, weighted by what each adds and taken over inverse squares, is 329 cm⁻¹.", "The lowest optical vibration's kinetic energy is 71% In and 21% Mn, and the highest one's 100% O.", "Where the gap without exact exchange is narrow or closed, as it is here, HSE06's electronic permittivity can be far off.", "The structure's symmetry forbids piezoelectricity.", "A comparison in PBEsol, with a U of 3.9 eV on Mn, on the crystal relaxed again, gave no result. In PBEsol+U the least direct gap is only 0.24 eV, under our limit of 0.3 eV, below which the response to a field may not be converged. That relaxation, and any run in PBEsol with phonons or Berry phases, count in this record's times, but not in its values."]}, "run_times": {"this_property": ["r²SCAN+U finite-difference Γ-point phonons with their ground state (28 atoms, 120 k-points, spin-polarised): 15 min on 16 vCPUs (Intel Xeon).", "r²SCAN+U single point with Berry-phase polarisation, 16 runs (28 atoms, 180 k-points, spin-polarised): 27 s to 2.9 min each on 16 vCPUs, summing to 29 min.", "HSE06 single point (28 atoms, 24 k-points, spin-polarised): 89 s on 16 vCPUs (Intel Xeon).", "HSE06 DFPT permittivity and Born charges with their ground state (28 atoms, 24 k-points, spin-polarised): 46 min on 32 vCPUs (Intel Xeon).", "PBEsol+U single point, 2 runs (28 atoms, 36 k-points, spin-polarised): 22 to 23 s each on 4 vCPUs (Intel Xeon).", "PBEsol+U single point, 2 runs (28 atoms, spin-polarised): 9 s (120 k-points) and 25 s (192 k-points) on 16 vCPUs (Intel Xeon).", "PBEsol+U search for the lowest filling of the orbitals (28 atoms, 8 k-points, spin-polarised, light settings): 21 s on 4 vCPUs (Intel Xeon).", "PBEsol+U relaxation (28 atoms, 72 k-points, spin-polarised, 5 steps): 14 s on 16 vCPUs (Intel Xeon).", "PBEsol+U single point with band energies, 2 runs (28 atoms, 120 k-points, spin-polarised): 9 s (bands at 4 k-points) and 43 s (bands at 102 k-points) on 16 vCPUs (Intel Xeon).", "Together these used 37 vCPU-hours."]}}